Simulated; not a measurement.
{"formula": "NiCr2O4", "space_group": "Fd-3m", "property": "relaxed structure and ground state", "method": {"name": "PBEsol", "program": "dft", "in_general": "The crystal is relaxed with density functional theory in a plane-wave PAW code, using PBEsol, a GGA functional, with spin. DFT starts from a learned potential's guess (PET-MAD or PET-OMat) where that lies near the starting structure, and from the starting structure too where the guess goes far. A few collinear magnetic orders are tried wherever a moment survives, and the relaxation keeps the starting symmetry unless such an order lowers it. All this is at 0 K, for perfectly ordered crystals, without zero-point energy, spin–orbit coupling, a Hubbard U or long-range dispersion forces.", "caveats": ["The ground state's runs didn't search the filling of the open d or f shell, so a state of lower energy, perhaps with a gap, may have been missed."]}, "values": {"volume_Å3_per_atom": 9.8, "density_g_per_cm3": 5.48, "formation_energy_eV_per_atom": -1.617, "band_gap_eV": 0.0, "magnetic_order": "ferrimagnetic", "net_spin_moment_μB_per_formula_unit": 1.0, "largest_atomic_spin_moment_μB": 2.16}, "structure": {"origin_choice": 2, "cell": {"a": 8.188}, "sites": [["Ni", "8a", 0.125, 0.125, 0.125], ["Cr", "16d", 0.5, 0.5, 0.5], ["O", "32e", 0.261, 0.261, 0.261]], "relaxed_in": "PBEsol", "starting_structure": "a measured one from the Crystallography Open Database", "before_relaxation": {"space_group": "Fd-3m", "origin_choice": 2, "cell": {"a": 8.309}, "sites": [["Ni", "8a", 0.125, 0.125, 0.125], ["Cr", "16d", 0.5, 0.5, 0.5], ["O", "32e", 0.2615, 0.2615, 0.2615]]}}, "measured": ["Measured at 302 K: a = 8.309 Å (Ueno et al., Acta Crystallographica C, 1999; COD 2009226). The relaxed volume is 4.3% smaller. In the measured cell, the relaxed fractional coordinates put every atom within 0.01 Å of its measured place."], "notes_on_the_results": {"notes": ["Relaxed NiCr₂O₄: space group Fd-3m, 14 atoms in the primitive cell, 9.80 Å³ per atom, 5.48 g/cm³", "Neighbours: Ni has 4 O at 1.93 Å [NiO₄ tetrahedron]. Cr has 6 O at 1.96 Å [CrO₆ octahedron, angles 85 to 95°]. O has 1 Ni at 1.93 Å and 3 Cr at 1.96 Å. The shortest Cr–Cr distance is 2.90 Å, Ni–Cr 3.39 Å and Ni–Ni 3.55 Å.", "Formation energy: −1.617 eV per atom, from ferromagnetic fcc Ni (space group Fm-3m), bcc Cr (space group Im-3m) and O₂ molecules.", "Magnetism: ferrimagnetic, with a net moment of 1.00 μB per formula unit (μ₀M = 0.170 T). Spins are opposed in half of the Cr–Cr pairs at 2.90 Å and in 3/4 of the Cr–Ni pairs at 3.39 Å. The moments within atomic spheres, whose radii are about 0.4 of each atom's shortest bond and so grow with it, are Ni −1.21; Cr 2.11 and −2.16; O −0.06 μB.", "This is the lowest state found from 20 collinear starts. On the structure relaxed from parallel spins, rougher runs with fewer k-points give the states these energies in meV per Ni or Cr atom, by the share of pairs that are opposed: parallel, 0; this order (half of Cr–Cr at 2.91 Å, 3/4 of Cr–Ni at 3.41 Å and none of Ni–Ni at 3.56 Å), +7.7; 2/3 of Cr–Cr at 2.91 Å, half of Cr–Ni at 3.41 Å and half of Ni–Ni at 3.56 Å, +53. With each relaxed and with the full k-points, this state lies 6.8 meV per Ni or Cr atom below the state that parallel spins led to. The list leaves out further states, from +54 up.", "This order strains the crystal by up to 2.1% and shifts atoms by up to 0.02 Å, which is averaged out in the structure above. Before that averaging, 1/4 of Cr has 6 O at 1.98 Å and 3/4 has 6 O (4 at 1.95 and 2 at 1.96 Å).", "Band gap (PBEsol): none, so it is a metal. The density of states at the Fermi level, averaged over about 0.1 eV, is 0.51 per eV per atom. Its spin polarisation is 100%, in favour of the majority spin. It is a half-metal: the minority spin has a gap of 1.17 eV, with the Fermi level 0.25 eV above the gap's lower edge."]}, "run_times": {"this_calculation": ["PBEsol single point, 15 runs: from 5 s (14 atoms, 5×5×5 k-mesh, light settings) to 31 s (28 atoms, 64 k-points, spin-polarised, light settings) on 4 vCPUs (Intel Xeon), summing to 3.7 min.", "PBEsol single point, 2 runs (spin-polarised): 9 s (14 atoms, 9×9×9 k-mesh) and 12 s (28 atoms, 64 k-points, light settings) on 16 vCPUs.", "PBEsol relaxation (14 atoms, 7×7×7 k-mesh, spin-polarised, 5 steps): 13 s on 16 vCPUs (AMD EPYC).", "PBEsol single point, 8 runs (14 atoms, spin-polarised): from 5 s (5×5×5 k-mesh, light settings) to 32 s (9×9×9 k-mesh) on 4 vCPUs, summing to 1.9 min.", "PBEsol relaxation, 4 runs (spin-polarised): from 5 s (14 atoms, 9×9×9 k-mesh, 5 steps) to 93 s (28 atoms, 150 k-points, 13 steps) on 16 vCPUs, summing to 2.5 min.", "PBEsol single point with band energies, 2 runs (14 atoms, 9×9×9 k-mesh, spin-polarised): 8 s (bands at 12 k-points) and 12 s (bands at 189 k-points) on 16 vCPUs (AMD EPYC).", "Together these used 77 vCPU-minutes."]}}